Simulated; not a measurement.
{"formula": "BaBAsO5", "space_group": "P3_121", "property": "Raman spectrum", "method": {"name": "harmonic modes at Γ, from force constants, Born charges and Raman tensors by perturbation theory in r²SCAN, with Placzek's formula for a powder's areas at 532 nm and 300 K, off resonance", "program": "The DFT code, with our own scripts for the modes, their symmetries and their areas", "known_error": "In our tests on 40 insulators, half of 110 measured Raman lines were met within 1.4%, and nine in ten within 7%; the line of largest area was the one that is measured strongest in 8 of 10 crystals (whose spectra we took from memory), and no efficiency was set against a measured one."}, "notes": ["Strongest means of largest area. Widths aren't calculated, and a narrow line may stand taller.", "Only a few kinds of bond are examined in naming a mode's motion, so it may also stretch others.", "Polar modes are given at their transverse frequencies, with only the Raman area that is scattered within about 15 cm⁻¹ of those. Their longitudinal and oblique waves scatter at other frequencies, and are left out of the lines, the total and the shares.", "The remaining notes are on the crystal's structure and ground state.", "The gap in r²SCAN is typically 20 to 30% too narrow, by our tests."], "values": {"lines_allowed_by_symmetry": 33, "strongest_line_cm-1": 863, "strongest_line_percent_of_area": 33, "strongest_line_efficiency_1e-9_per_cm_per_sr": 120, "total_efficiency_1e-9_per_cm_per_sr": 350, "lines": [{"frequency_cm-1": 74, "symmetry": "A1", "area_percent_of_strongest": 3, "kinetic_energy_and_motion": "Ba 99%"}, {"frequency_cm-1": 75, "symmetry": "E", "area_percent_of_strongest": 13, "kinetic_energy_and_motion": "O 60%, Ba 24%"}, {"frequency_cm-1": 83, "symmetry": "E", "area_percent_of_strongest": 1, "kinetic_energy_and_motion": "Ba 86%"}, {"frequency_cm-1": 94, "symmetry": "E", "area_percent_of_strongest": 5, "kinetic_energy_and_motion": "Ba 62%, O 30%"}, {"frequency_cm-1": 114, "symmetry": "E", "area_percent_of_strongest": "<1", "kinetic_energy_and_motion": "Ba 46%, O 41%"}, {"frequency_cm-1": 163, "symmetry": "E", "area_percent_of_strongest": "<1", "kinetic_energy_and_motion": "O 53%, As 22%, Ba 22%"}, {"frequency_cm-1": 183, "symmetry": "A1", "area_percent_of_strongest": 6, "kinetic_energy_and_motion": "O 85%"}, {"frequency_cm-1": 192, "symmetry": "E", "area_percent_of_strongest": 9, "kinetic_energy_and_motion": "O 70%, As 20%"}, {"frequency_cm-1": 207, "symmetry": "E", "area_percent_of_strongest": 10, "kinetic_energy_and_motion": "O 48%, As 47%"}, {"frequency_cm-1": 243, "symmetry": "A1", "area_percent_of_strongest": 12, "kinetic_energy_and_motion": "O 68%, As 31%"}, {"frequency_cm-1": 250, "symmetry": "E", "area_percent_of_strongest": 6, "kinetic_energy_and_motion": "O 76%, As 19%"}, {"frequency_cm-1": 301, "symmetry": "A1", "area_percent_of_strongest": 5, "kinetic_energy_and_motion": "O 89%"}, {"frequency_cm-1": 301, "symmetry": "E", "area_percent_of_strongest": 2, "kinetic_energy_and_motion": "O 81%, As 16%"}, {"frequency_cm-1": 315, "symmetry": "A1", "area_percent_of_strongest": 7, "kinetic_energy_and_motion": "O 68%, As 32%"}, {"frequency_cm-1": 322, "symmetry": "E", "area_percent_of_strongest": 5, "kinetic_energy_and_motion": "O 82%"}, {"frequency_cm-1": 356, "symmetry": "E", "area_percent_of_strongest": 4, "kinetic_energy_and_motion": "O 83%"}, {"frequency_cm-1": 370, "symmetry": "A1", "area_percent_of_strongest": 21, "kinetic_energy_and_motion": "O 90%"}, {"frequency_cm-1": 401, "symmetry": "E", "area_percent_of_strongest": 12, "kinetic_energy_and_motion": "O 91%"}, {"frequency_cm-1": 420, "symmetry": "E", "area_percent_of_strongest": 4, "kinetic_energy_and_motion": "O 86%"}, {"frequency_cm-1": 468, "symmetry": "E", "area_percent_of_strongest": 1, "kinetic_energy_and_motion": "O 79%"}, {"frequency_cm-1": 600, "symmetry": "E", "area_percent_of_strongest": "<1", "kinetic_energy_and_motion": "O 91%"}, {"frequency_cm-1": 625, "symmetry": "A1", "area_percent_of_strongest": 16, "kinetic_energy_and_motion": "O 100%"}, {"frequency_cm-1": 703, "symmetry": "E", "area_percent_of_strongest": "<1", "kinetic_energy_and_motion": "O 60%, B 36%"}, {"frequency_cm-1": 755, "symmetry": "E", "area_percent_of_strongest": "<1", "kinetic_energy_and_motion": "O 76%"}, {"frequency_cm-1": 812, "symmetry": "E", "area_percent_of_strongest": 2, "kinetic_energy_and_motion": "B 51%, O 48%; stretches B–O"}, {"frequency_cm-1": 841, "symmetry": "E", "area_percent_of_strongest": 6, "kinetic_energy_and_motion": "O 83%; stretches B–O"}, {"frequency_cm-1": 863, "symmetry": "A1", "area_percent_of_strongest": 100, "kinetic_energy_and_motion": "O 79%, B 21%"}, {"frequency_cm-1": 888, "symmetry": "A1", "area_percent_of_strongest": 13, "kinetic_energy_and_motion": "O 84%"}, {"frequency_cm-1": 915, "symmetry": "E", "area_percent_of_strongest": 14, "kinetic_energy_and_motion": "O 77%, As 22%"}, {"frequency_cm-1": 917, "symmetry": "E", "area_percent_of_strongest": 6, "kinetic_energy_and_motion": "O 67%, B 30%"}, {"frequency_cm-1": 965, "symmetry": "E", "area_percent_of_strongest": 2, "kinetic_energy_and_motion": "B 59%, O 39%; stretches B–O"}, {"frequency_cm-1": 987, "symmetry": "A1", "area_percent_of_strongest": 15, "kinetic_energy_and_motion": "B 64%, O 35%; stretches B–O"}, {"frequency_cm-1": 1119, "symmetry": "E", "area_percent_of_strongest": 1, "kinetic_energy_and_motion": "B 52%, O 47%; stretches B–O"}], "optical_modes_by_where_symmetry_allows_them": {"Raman": "10A1", "infrared": "13A2", "Raman and infrared": "23E"}, "mean_electronic_permittivity": 2.94}, "structure": {"cell": {"a": 7.32, "c": 7.122}, "sites": [["Ba", "3a", 0.3905, 0, "1/3"], ["B", "3a", 0.9037, 0, "1/3"], ["As", "3b", 0.3951, 0, "5/6"], ["O", "3b", 0.9715, 0, "5/6"], ["O", "6c", 0.1438, 0.3225, 0.023], ["O", "6c", 0.1508, 0.5845, 0.3151]], "relaxed_in": "r²SCAN", "starting_structure": "a measured one from the Crystallography Open Database"}, "ground_state": {"method": "r²SCAN", "program": "dft", "energy_above_hull_meV_per_atom": 0, "magnetic_order": "none"}, "notes_on_the_results": {"notes": ["In the vibration at 863 cm⁻¹, with the largest move of an atom taken as 0.1 Å, the first-order changes of length include −0.02 to +0.07 Å for B–O (1.45 to 1.52 Å long, and changing most at 1.45), −0.08 to −0.07 Å for As–O (1.65 to 1.73 Å long, and changing most at 1.73) and −0.01 to +0.06 Å for Ba–O (2.65 to 3.00 Å long, and changing most at 2.65).", "For the three strongest lines, the sites with at least 15% of the kinetic energy are: O2 (44%), O3 (32%) and B (21%) in the A1 line at 863 cm⁻¹; O2 (45%) and O3 (43%) in the A1 line at 370 cm⁻¹; O2 (58%) and O1 (42%) in the A1 line at 625 cm⁻¹. An element's sites are numbered in the structure's order.", "A separate calculation of its harmonic spectrum, by frozen waves, found no imaginary mode at its own wavevectors.", "The remaining notes are on the crystal's structure and ground state.", "The crystal's relaxation began in space group P3_1 with 24 atoms in the primitive cell, and ended within 0.03 Å of the higher symmetry of space group P3_121."]}, "run_times": {"this_property": ["r²SCAN DFPT Γ-point phonons, permittivity and Born charges with their ground state (24 atoms, 4×4×4 k-mesh, further k-points of its own for the field's response): 2.2 min on 16 vCPUs (Intel Xeon).", "r²SCAN DFPT Raman tensors and χ⁽²⁾ with their ground state (24 atoms, 3×3×3 k-mesh, further k-points of its own for the field's response): 2.0 min on 16 vCPUs (AMD EPYC).", "Together these used 67 vCPU-minutes."]}}